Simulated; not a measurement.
{"formula": "CuNi3Se6", "space_group": "R3", "property": "relaxed structure and formation energy", "method": {"name": "r²SCAN", "program": "dft", "known_error": "On compounds other than oxides and halides in our tests, it missed measured formation enthalpies by 0.06 eV per atom and volumes by 1.6% on average. Its competing phases and elements may have used any of our builds. Put on one zero, their energies agreed within 0.13 meV per atom in nine of ten, but about one magnetic run in fifty ended in another state."}, "notes": ["A learned potential took the relaxation's first steps, and DFT finished it. No distortion of lower symmetry was looked for, except any that an order of spins or orbitals brings, so the crystal may be unstable against one.", "The hull is built from a list of measured and predicted phases of these elements, in the same method. Most of those were relaxed by a learned potential and then loosely by DFT, which in a few left the potential's cell as it was.", "In our tests the cohesive energies of 22 transition metals missed by 0.4 eV per atom on average, and a compound carries its elements' errors in proportion.", "The states at the Fermi level are averaged over about 0.1 eV.", "A label such as Ni1 counts that element's sites, in the structure's order.", "The formation energy is relative to fcc Cu, ferromagnetic fcc Ni and trigonal Se.", "Our list of phases has no other structure of this formula, so none was compared.", "This is the lowest state found from nine collinear starts."], "values": {"formation_energy_eV_per_atom": -0.242, "energy_above_hull_meV_per_atom": 92, "cohesive_energy_eV_per_atom": 3.54, "band_gap_eV": 0.0, "states_at_fermi_level_per_eV_per_atom": 0.5, "unenhanced_sommerfeld_coefficient_mJ_per_K2_per_mol_of_atoms": 1.17, "density_g_per_cm3": 6.7, "volume_Å3_per_atom": 17.68, "magnetic_order": "none", "dimensions_of_bonding": 3, "is_polar": true, "nearest_neighbours_Å": {"Ni–Se": 2.39, "Cu–Se": 2.45}, "neighbours": {"Cu": "6 Se (3 at 2.45 and 3 at 2.55 Å) [CuSe₆ octahedron, angles 82 to 103°]", "Ni1": "6 Se (3 at 2.40 and 3 at 2.45 Å) [NiSe₆ octahedron, angles 84 to 99°]", "Ni2": "6 Se (3 at 2.39 and 3 at 2.40 Å) [NiSe₆ octahedron, angles 84 to 99°]", "Ni3": "6 Se (3 at 2.40 and 3 at 2.46 Å) [NiSe₆ octahedron, angles 82 to 101°]", "Se1": "3 Ni (2 at 2.40 and 1 at 2.45 Å) and 1 Cu at 2.55 Å", "Se2": "3 Ni (1 at 2.39, 1 at 2.40 and 1 at 2.46 Å) and 1 Cu at 2.45 Å"}, "shortest_distances_of_other_pairs_Å": {"Ni–Ni": 3.13, "Cu–Ni": 3.18}, "lowest_mixture_of_other_formulas": [{"formula": "CuNi2Se4", "space_group": "Fd-3m", "share_of_atoms": 0.7, "formation_energy_eV_per_atom": -0.337, "structure_is_from": "Alexandria"}, {"formula": "NiSe2", "space_group": "Pa-3", "share_of_atoms": 0.3, "formation_energy_eV_per_atom": -0.325, "structure_is_from": "the Materials Project"}], "energy_above_that_mixture_meV_per_atom": 92}, "structure": {"cell": {"a": 6.162, "c": 16.13}, "sites": [["Cu", "3a", 0, 0, 0], ["Ni", "3a", 0, 0, 0.1974], ["Ni", "3a", 0, 0, 0.5077], ["Ni", "3a", 0, 0, 0.7017], ["Se", "9b", 0.0028, 0.6895, 0.1036], ["Se", "9b", 0.0385, 0.3595, 0.2682]], "relaxed_in": "r²SCAN", "before_relaxation": {"source": "a calculated one from the Alexandria database", "space_group": "R3", "cell": {"a": 6.244, "c": 15.977}, "sites": [["Cu", "3a", 0, 0, 0], ["Ni", "3a", 0, 0, 0.2001], ["Ni", "3a", 0, 0, 0.508], ["Ni", "3a", 0, 0, 0.7051], ["Se", "9b", 0.0029, 0.6898, 0.1052], ["Se", "9b", 0.0392, 0.3592, 0.27]]}}, "notes_on_the_results": {"notes": ["Through its 6 Se, Cu shares a face with 1 Ni, edges with 3 Ni, and corners with 9 Ni. Through its 6 Se, Ni1 shares a face with 1 Cu, edges with 3 Ni, and corners with 3 Cu and 6 Ni (Ni–Se–Ni 131 to 136°). Through its 6 Se, Ni2 shares a face with 1 Ni, edges with 3 Ni, and corners with 6 Cu and 3 Ni (Ni–Se–Ni 122°). Through its 6 Se, Ni3 shares a face with 1 Ni, edges with 3 Cu, and corners with 9 Ni (Ni–Se–Ni 122 to 136°)."]}, "run_times": {"relaxation_and_ground_state": ["The learned potential PET-OMat, first guess at the structure, which DFT may not use (10 atoms): 8 s on 4 vCPUs (AMD EPYC).", "r²SCAN single point, 4 runs (10 atoms): from 19 s (320 k-points, light settings) to 26 s (4×4×4 k-mesh, spin-polarised) on 4 vCPUs (AMD EPYC), summing to 91 s.", "r²SCAN single point, 18 runs: from 11 s (10 atoms, 8×8×8 k-mesh) to 2.6 min (20 atoms, 160 k-points, spin-polarised, light settings) on 16 vCPUs, summing to 17 min.", "r²SCAN relaxation, 2 runs (10 atoms, 6×6×6 k-mesh, spin-polarised, 7 steps): 19 to 25 s each on 16 vCPUs (AMD EPYC).", "r²SCAN single point with band energies (10 atoms, 320 k-points, bands at 246 k-points): 16 s on 16 vCPUs (AMD EPYC).", "Together these used 4.9 vCPU-hours."]}}